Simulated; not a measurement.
{"material": "amorphous Fe₇₇B₁₃Mo₁₀", "nominal_atomic_percent": {"B": 13.0, "Fe": 77.0, "Mo": 10.0}, "how_its_cells_were_made": "The learned potential PET-OMat-S 1.0 cooled 4 melts of about 100 atoms (starting temperature 2700 to 3000 K) at 73 to 83 K/ps, with its pressure corrected to DFT's, to 45% of their starting temperature, and then to 300 K in a few ps. VASP, in r²SCAN at one k-point, with collinear spin from a ferromagnetic start, then relaxed each glass's atoms and volume at 0 K. So fast a quench leaves more disorder than a real glass has, and the composition may really crystallise or unmix.", "cell": "Number 3 of 4. One cell's values scatter about the glass's.", "atoms_in_the_cell": {"B": 12, "Fe": 75, "Mo": 10}, "structure": {"method": "A learned potential's quench, relaxed in r²SCAN by VASP.", "cubic_cell_side_angstrom": 10.395, "positions_angstrom": {"B": [[5.4, 6.92, 7.57], [6.16, 6.21, 10.38], [7.6, 0.29, 4.76], [0.27, 9.11, 4.4], [1.44, 2.14, 7.95], [9.92, 9.77, 7.55], [9.86, 9.78, 0.27], [2.78, 5.1, 7.38], [2.92, 10.14, 2.08], [10.27, 4.81, 8.04], [3.44, 8.87, 9.08], [0.23, 1.42, 2.61]], "Fe": [[1.71, 8.79, 7.88], [6.31, 0.52, 8.18], [3.89, 1.19, 4.01], [6.18, 7.33, 3.77], [7.09, 6.92, 6.25], [0.95, 10.12, 6.17], [5.03, 8.98, 7.49], [10.36, 7.15, 3.57], [7.32, 3.51, 2.65], [1.12, 0.24, 1.22], [2.57, 5.42, 5.37], [8.12, 1.21, 2.75], [10.04, 8.09, 6.36], [2.23, 1.64, 6.0], [8.22, 7.62, 2.33], [9.77, 5.74, 5.87], [1.65, 5.96, 1.54], [4.54, 7.33, 5.51], [10.21, 3.0, 9.12], [4.79, 1.22, 6.45], [1.7, 0.18, 3.77], [1.67, 8.45, 2.63], [4.77, 5.22, 6.55], [2.8, 1.88, 1.93], [6.83, 5.64, 1.93], [6.03, 8.0, 1.25], [6.63, 5.47, 8.48], [8.55, 3.92, 0.41], [9.93, 1.63, 7.11], [1.0, 6.42, 7.61], [2.15, 2.21, 9.9], [3.37, 9.71, 5.82], [5.93, 9.62, 5.37], [4.71, 7.35, 9.51], [5.28, 5.1, 4.01], [8.22, 5.68, 4.03], [8.81, 6.33, 8.03], [3.51, 8.31, 0.98], [7.98, 9.52, 6.88], [8.17, 6.7, 0.08], [1.35, 2.66, 4.05], [9.44, 1.44, 0.71], [4.24, 5.09, 8.97], [6.98, 8.09, 8.85], [6.94, 1.59, 0.67], [3.08, 0.06, 0.02], [3.18, 6.66, 3.41], [9.69, 8.31, 9.06], [0.99, 3.75, 6.56], [1.85, 7.81, 5.26], [6.94, 4.38, 5.67], [10.33, 5.67, 9.98], [7.64, 1.62, 6.46], [0.65, 4.93, 3.86], [5.0, 3.12, 2.21], [5.28, 9.71, 9.9], [3.93, 3.34, 5.17], [8.57, 3.89, 7.44], [9.22, 3.42, 5.18], [1.76, 4.44, 9.05], [2.94, 4.22, 3.04], [1.92, 7.33, 9.82], [9.76, 9.66, 2.5], [7.82, 9.52, 0.67], [3.29, 7.11, 7.53], [8.57, 0.25, 9.0], [6.81, 9.64, 3.03], [10.27, 7.8, 0.98], [3.33, 3.97, 0.53], [7.71, 2.46, 9.07], [3.29, 3.11, 7.69], [9.55, 3.16, 2.92], [9.49, 5.5, 1.94], [6.07, 4.06, 0.13], [3.13, 0.5, 8.06]], "Mo": [[0.72, 0.33, 9.1], [4.41, 5.92, 1.41], [0.81, 3.48, 1.26], [5.82, 3.2, 7.64], [4.16, 9.0, 3.54], [8.42, 8.57, 4.6], [5.06, 0.37, 1.75], [6.23, 2.1, 4.43], [4.73, 2.06, 9.81], [9.7, 0.87, 4.68]]}}, "density": {"method": "The volume that VASP's r²SCAN gave after the learned potential's quench.", "known_error": "Against 31 measured amorphous metals it was 3% high on average, and its root-mean-square error in a change was 9%.", "g_per_cm3": 7.8}}